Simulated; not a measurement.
{"formula": "RbKAgBr3", "space_group": "P2_1/m", "property": "refractive index and optical absorption", "method": {"name": "r²SCAN+rVV10 by independent particles, moved to HSE06's gap, without excitons, local fields, phonons or spin–orbit coupling", "program": "dft", "known_error": "In our tests on 54 crystals with direct gaps over 1.2 eV, it missed the refractive index measured below the gap by 3% on average, while Abbe numbers were about a quarter too high, and absorption near the edge was often only half the measured."}, "notes": ["The onsets share the error of HSE06's gap. In our tests on 80 compounds of Cu or Ag, HSE06 missed the measured gap by 0.35 eV on average, and was usually too narrow.", "The remaining notes are on the crystal's structure and ground state.", "r²SCAN+rVV10 puts Cu's and Ag's filled d levels too high, so such a compound's gap is typically 1 to 2 eV too narrow, and can close."], "caution": "Some of these results are doubtful; see the notes after them.", "structure": {"cell": {"a": 9.658, "b": 4.468, "c": 9.949, "beta": 102.94}, "sites": [["Rb", "2e", 0.188, 0.25, 0.2196], ["K", "2e", 0.6584, 0.25, 0.1519], ["Ag", "2e", 0.0803, 0.25, 0.5842], ["Br", "2e", 0.0946, 0.25, 0.8549], ["Br", "2e", 0.5683, 0.25, 0.8221], ["Br", "2e", 0.7874, 0.25, 0.4897]], "relaxed_in": "r²SCAN+rVV10", "starting_structure": "a calculated one from the Alexandria database"}, "values": {"refractive_index_at_long_wavelengths": 1.71, "electronic_permittivity": 2.92, "refractive_index_at_589_nm": 1.74, "refractive_index_at_589_nm_by_polarisation": {"at 33° from c": 1.73, "at 21° from a": 1.75, "along b": 1.75}, "birefringence_at_long_wavelengths": 0.016, "birefringence_at_589_nm": 0.02, "abbe_number": 27, "onset_of_direct_absorption_at_1_per_μm_eV": 3.81, "onset_above_band_gap_eV": 0.03, "onset_of_direct_absorption_at_10_per_μm_eV": 4.12, "direct_absorption_at_589_nm_per_μm": 0, "efficiency_of_an_ideal_solar_cell_0.5_μm_thick_by_direct_absorption_percent": 0.2}, "ground_state": {"method": "r²SCAN+rVV10", "program": "dft", "energy_above_hull_meV_per_atom": 38, "magnetic_order": "none"}, "notes_on_the_results": {"notes": ["Every transition is moved up by 0.85 eV, which makes the least direct gap 3.78 eV, as in HSE06. That is also its band gap.", "The transition across r²SCAN+rVV10's least direct gap, at Γ, is allowed: its Kane energy 2|p|²/m is 1.00 eV, as a mean over polarisations.", "Some polarisation reaches 1 per μm at 3.78 eV, and at 3.96 eV all of them do, a spread of 0.18 eV. The first polarisation lies along b and the last at 37° from c, 90° apart.", "Up to 11 eV, the mean ε₂, smoothed by 0.1 eV, has peaks of 0.84 at 4.2 eV and 4.3 at 8.1 eV.", "Spin–orbit coupling, which is left out, narrows the band gap by 0.09 eV, and may move the onsets by as much."]}, "run_times": {"this_property": ["HSE06 single point with band energies (12 atoms, 30 k-points, bands at 7 k-points): 20 s on 16 vCPUs (Intel Xeon).", "r²SCAN+rVV10 single point with independent-particle optics (12 atoms, 40 k-points, 20-point k-mesh for the optics, 130 bands, k·p interpolation between the k-points): 86 s on 4 vCPUs (Intel Xeon).", "r²SCAN+rVV10 single point with independent-particle optics (12 atoms, 40 k-points, 1 k-point for the optics, 29 empty bands): 58 s on 4 vCPUs (Intel Xeon).", "Together these used 15 vCPU-minutes."]}}